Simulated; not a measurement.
{"formula": "Rb2NaLaBr6", "space_group": "P2_1/c", "property": "electric field gradients and quadrupole couplings", "method": {"name": "r²SCAN+rVV10", "program": "dft", "known_error": "In our tests on 74 crystals, 83 quadrupole couplings of various elements lay typically 10% from the measured ones, and within 25% four times in five, though small ones can be far off."}, "notes": ["The gradients are for atoms at rest. Vzz is the tensor's principal value of largest size. A coupling is the size of eQVzz/h, for the isotope's tabulated quadrupole moment Q (Stone, IAEA, INDC(NDS)-0833, 2021). A site's number counts its element's sites in the structure's order.", "The remaining notes are on the crystal's structure and ground state.", "The gap of a halide in r²SCAN+rVV10 is typically 25 to 35% too narrow, by our tests."], "caution": "Some of these results are doubtful; see the notes after them.", "structure": {"cell": {"a": 7.684, "b": 8.223, "c": 13.498, "beta": 123.81}, "sites": [["Rb", "4e", 0.2207, 0.0789, 0.749], ["Na", "2a", 0, 0, 0], ["La", "2d", 0.5, 0, 0.5], ["Br", "4e", 0.1402, 0.1938, 0.4521], ["Br", "4e", 0.2645, 0.697, 0.4532], ["Br", "4e", 0.3435, 0.0202, 0.2475]], "relaxed_in": "r²SCAN+rVV10", "starting_structure": "a calculated one from the Alexandria database"}, "values": {"sites": {"Rb": {"Vzz_1e21_V_per_m2": -1.32, "asymmetry": 0.22, "isotope": "87Rb", "quadrupole_coupling_size_MHz": 4.25, "highest_NQR_line_MHz": 2.14}, "Na": {"Vzz_1e21_V_per_m2": 0.16, "asymmetry": 0.87, "isotope": "23Na", "quadrupole_coupling_size_MHz": 0.402, "highest_NQR_line_MHz": 0.225}, "La": {"Vzz_1e21_V_per_m2": 1.42, "asymmetry": 0.19, "isotope": "139La", "quadrupole_coupling_size_MHz": 7.1, "highest_NQR_line_MHz": 1.52}, "Br1": {"Vzz_1e21_V_per_m2": 5.28, "asymmetry": 0.38, "Vzz_axis": "at 14° to its shortest bond (to La)", "isotope": "79Br", "quadrupole_coupling_size_MHz": 39.4, "highest_NQR_line_MHz": 20.2}, "Br2": {"Vzz_1e21_V_per_m2": 6.07, "asymmetry": 0.45, "Vzz_axis": "towards a neighbouring La", "isotope": "79Br", "quadrupole_coupling_size_MHz": 45.3, "highest_NQR_line_MHz": 23.4}, "Br3": {"Vzz_1e21_V_per_m2": 5.47, "asymmetry": 0.52, "Vzz_axis": "towards a neighbouring La", "isotope": "79Br", "quadrupole_coupling_size_MHz": 40.8, "highest_NQR_line_MHz": 21.3}}}, "ground_state": {"method": "r²SCAN+rVV10", "program": "dft", "energy_above_hull_meV_per_atom": 39, "magnetic_order": "none"}, "notes_on_the_results": {"notes": ["By Löwdin's projections, Br1's p orbital along the axis of Vzz holds 1.80 electrons, and the two across it 1.89 each on average; Br2's p orbital along the axis of Vzz holds 1.80 electrons, and the two across it 1.89 each on average; Br3's p orbital along the axis of Vzz holds 1.80 electrons, and the two across it 1.89 each on average. These counts move charge from anions to cations, so they compare only between sites with like neighbours, and to about 0.03 electron. In our tests an imbalance of under 0.2 electron followed the gradient poorly.", "Where the asymmetry is near 1, Vzz's sign and axis say little."]}, "run_times": {"this_property": ["r²SCAN+rVV10 single point with electric field gradients (20 atoms, 60 k-points): 19 s on 16 vCPUs (AMD EPYC).", "r²SCAN+rVV10 single point (20 atoms, 60 k-points): 12 s on 16 vCPUs (AMD EPYC).", "Together these used 8.3 vCPU-minutes."]}}